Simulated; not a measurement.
{"formula": "KCdCrF6", "space_group": "P-31c", "property": "relaxed structure and formation energy", "method": {"name": "r²SCAN+U (U = 1 eV on Cr)", "program": "dft", "known_error": "On oxides and halides with a U in our tests, it missed measured formation enthalpies by 0.03 eV per atom and volumes by 1% on average. Its competing phases and elements may have used any of our builds. Put on one zero, their energies agreed within 0.13 meV per atom in nine of ten, but about one magnetic run in fifty ended in another state."}, "notes": ["A learned potential took the relaxation's first steps, and DFT finished it. No distortion of lower symmetry was looked for, except any that an order of spins or orbitals brings, so the crystal may be unstable against one.", "The hull is built from a list of measured and predicted phases of these elements, in the same method. Most of those were relaxed by a learned potential and then loosely by DFT, which in a few left the potential's cell as it was.", "The energies of the metals with a U, and of O₂, F₂ and Cl₂, each have a shift that is fitted to measured formation enthalpies.", "In our tests on fluorides of Cr and Co, the method favoured the metal's higher valence by about 0.2 eV per metal atom, which bears on the energy above the hull.", "The formation energy is relative to bcc K, hcp Cd, Cr's fitted energy and F₂'s fitted energy.", "Our list of phases has no other structure of this formula, so none was compared.", "In our tests on five chlorides and bromides, the gap in r²SCAN with a U was up to 1.5 eV too narrow. We have tested no fluoride, whose gap may be several eV too narrow.", "r²SCAN+U can choose the wrong magnetic order, or give one to a crystal that really has none."], "caution": "Some of these results are doubtful; see the notes after them.", "structure": {"cell": {"a": 5.608, "c": 10.87}, "sites": [["K", "2b", 0, 0, 0], ["Cd", "2c", "1/3", "2/3", 0.25], ["Cr", "2d", "2/3", "1/3", 0.25], ["F", "12i", 0.0422, 0.3916, 0.651]], "relaxed_in": "r²SCAN+U (U = 1 eV on Cr)", "before_relaxation": {"source": "a calculated one from the Alexandria database", "space_group": "P-31c", "cell": {"a": 5.732, "c": 10.821}, "sites": [["K", "2b", 0, 0, 0], ["Cd", "2c", "1/3", "2/3", 0.25], ["Cr", "2d", "2/3", "1/3", 0.25], ["F", "12i", 0.0414, 0.3925, 0.6493]]}}, "values": {"formation_energy_eV_per_atom": -2.888, "energy_above_hull_meV_per_atom": 24, "band_gap_eV": 4.11, "gap_is_direct": false, "least_direct_gap_eV": 4.16, "density_g_per_cm3": 3.56, "volume_Å3_per_atom": 16.45, "magnetic_order": "ferromagnetic", "kind_of_order_is_decided_in_this_method": false, "net_moment_μB_per_formula_unit": 3.0, "dimensions_of_bonding": 3, "is_polar": false, "nearest_neighbours_Å": {"Cr–F": 1.92, "Cd–F": 2.24, "K–F": 2.66}, "neighbours": {"K": "6 F at 2.66 Å [KF₆ octahedron, angles 86 to 94°]", "Cd": "6 F at 2.24 Å [CdF₆ octahedron, angles 71 to 99°]", "Cr": "6 F at 1.92 Å [CrF₆ octahedron, angles 85 to 92°]", "F": "1 Cr at 1.92 Å, 1 Cd at 2.24 Å (Cr–F–Cd 102°) and 1 K at 2.66 Å"}, "shortest_distances_of_other_pairs_Å": {"Cd–Cr": 3.24}, "lowest_mixture_of_other_formulas": [{"formula": "KCrF4", "space_group": "Pnma", "share_of_atoms": 0.667, "formation_energy_eV_per_atom": -3.113, "structure_is_from": "the Materials Project"}, {"formula": "CdF2", "space_group": "Fm-3m", "share_of_atoms": 0.333, "formation_energy_eV_per_atom": -2.509, "structure_is_from": "the Materials Project"}], "energy_above_that_mixture_meV_per_atom": 24}, "notes_on_the_results": {"notes": ["The lowest orders that were compared lie within 1 meV per magnetic atom of each other, so in this method the crystal would order only below about 10 K, if at all, unless other pairs of spins couple more strongly.", "Through its 6 F, Cd shares edges with 3 Cr. Through its 6 F, Cr shares edges with 3 Cd. That count leaves out K.", "The magnetic order is undecided, since the lowest states are too close to rank with confidence.", "Occupations of the d shells' natural orbitals, out of 1 for each spin, with U = 1 eV on Cr: Cr, majority 0.97 × 3, 0.24 × 2 and minority 0.20 × 2, 0.09 × 2, 0.08.", "The band gap runs from the top of the valence bands at a point near k = (0.46, 0.04, 0.25) in the majority spin to the bottom of the conduction bands at Γ in the other. The least direct gap within one spin lies at Γ. Here k is in the reciprocal axes of the conventional cell."]}, "run_times": {"relaxation_and_ground_state": ["The learned potential PET-OMat, first guess at the structure, which DFT may not use (18 atoms): 11 s on 4 vCPUs (Intel Xeon).", "r²SCAN+U single point, 5 runs (18 atoms): from 7 s (48 k-points, light settings) to 15 s (48 k-points, spin-polarised, light settings) on 4 vCPUs (AMD EPYC), summing to 56 s.", "r²SCAN+U single point, 6 runs (spin-polarised): from 9 s (36 atoms, 24 k-points, light settings) to 17 s (36 atoms, 32 k-points, light settings) on 16 vCPUs, summing to 76 s.", "r²SCAN+U relaxation (18 atoms, 32 k-points, spin-polarised, 6 steps): 10 s on 16 vCPUs (AMD EPYC).", "r²SCAN+U single point with band energies, 2 runs (18 atoms, 196 k-points, spin-polarised): 15 s (bands at 15 k-points) and 20 s (bands at 36 k-points) on 16 vCPUs (AMD EPYC).", "Together these used 37 vCPU-minutes."]}}